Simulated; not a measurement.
{"step": "SiHF3* → SiHF2* + F*", "face": "CsCl-type RuSi(110)", "about": "Part of a network of reactions for the thermal atomic layer deposition of RuSi on itself. The slab was cut from the crystal at rev-vdW-DF2's lattice (a = 2.931 Å), and is 6.3 Å thick, with its lowest 50% of atoms held and Ru and Si outermost. In rev-vdW-DF2 it had the lowest surface energy of 8 endings of 5 low-index faces that aren't polar, each in its smallest cell, at chemical potentials midway between those of the film's equilibria with its two neighbouring solids. In rev-vdW-DF2's tests of this slab with Cl, CO and an adatom, a finer k-mesh than the energies' moved an energy of adsorption by up to 0.03 eV (1.5%), a wider cell (where the site was the same) by 0.02 eV (1.1%), and more held layers by 0.04 eV (2.2%), where the percentages are of those energies' mean size. The film is taken to be this form of the crystal, though it may grow in another, or be amorphous.", "method": "Plane-wave PAW DFT in our DFT code. rev-vdW-DF2 made the structures and vibrations, from starts that learned potentials proposed, and r²SCAN+rVV10, optB88-vdW and RPBE are single points on those structures. optB88-vdW is close kin to rev-vdW-DF2, so their agreement shows little, and RPBE has no dispersion, so it binds large fragments too weakly. A star marks what is adsorbed. Each fragment is alone in its cell on a clean face, where a film that grows is crowded and rough. Energies are electronic, with no zero-point energy unless they say so. The slab is Ru32Si32, with its lowest 32 atoms held, in a cell of 0.97 nm² by 25 Å, with a dipole correction. Its k-mesh is 2×2 shifted for structures and 3×3 for energies, which are extrapolated from a Gaussian smearing of 0.2 eV. Each energy had a search for lower electronic states. rev-vdW-DF2's also tested for a magnet, and the other methods have spin only where it found one. Wavenumbers are with the slab held still, so by the reduced mass the stretch of a bond to one of its atoms is too low, by up to about half where that atom is much the lighter. Reactants and products are each at their lowest found, and apart, from runs that aren't among those timed here. For a metal complex that any cycle doses, a whole silane, H2, O2, O3 and N2O, that is only among the forms in which it lands from the gas. Free molecules and solids were relaxed in rev-vdW-DF2 too, in cells and meshes of their own, and each method has one cutoff for them and the slab. Atoms count as bonded within 1.22 times the sum of their covalent radii plus 0.1 Å, and hollows of different stacking aren't told apart.", "search": "The learned potential PET-MAD began 18 scans and 40 guesses with the bonds half made, and refined the lowest, which it also tried at 24 other places. Another learned potential climbed from 32 copies of the lowest tops. DFT tried 3 of the lowest paths, and a lower one may exist. Moves between sites and conformers are taken to be faster than the step. One calculator jumped between all these structures, which is the likely cause of any warning on its trajectory's energy.", "known_errors": ["Against 15 barriers of small molecules on Ru, Rh, Ir and NiAl, derived from measurements (three are those of functionals that match molecular beams, one of them RPBE), the mean absolute error was 0.41 eV (46% of the mean size) in rev-vdW-DF2, 0.50 (55%) in r²SCAN+rVV10, 0.35 (39%) in optB88-vdW and 0.16 (18%) in RPBE. On average rev-vdW-DF2 put the 7 from the gas 0.56 eV (77%) too low, the 5 splittings on the surface 0.29 eV (31%) too low and the 3 recombinations 0.28 eV (22%) too high. In rev-vdW-DF2, 29 differences between them of over 0.2 eV (0.87 on average) were 58% off, and 86% had the right sign. So rev-vdW-DF2 missed our pass mark (0.2 eV and 25%, with differences under 50% off and 85% right in sign). RPBE met it. Trends between faces are barely tested. No measured case had a halogen, a precursor or a large ligand, or was on Mo or a silicide.", "A random 162 steps were searched again on PET-MAD alone, about three times as hard and from another seed. In rev-vdW-DF2 its top was over 0.1 eV lower (about 14% of a typical barrier) in 24, and that much higher in 11. Only 10 of the lower ones were converged saddles that lead to the products, and those were at most 0.5 eV lower.", "As a test of the program alone, VASP made r²SCAN+rVV10 single points on the same structures for 1099 steps of smaller fragments without spin. Its barriers differed from our DFT code's by a mean 0.004 eV (0.6% of their mean size), and by at most 0.03."], "outcome": "The top is a saddle that was converged on DFT's forces, with a negative curvature along its mode. DFT relaxations from its two sides gave the structures before and after it. Those could stop at 0.05 eV/Å, so either may be a shelf and no true minimum. It's the highest point of a path of several stages, not all of which DFT followed.", "top_above_the_reactants_eV": {"rev-vdW-DF2": 0.96, "r²SCAN+rVV10": 1.02, "optB88-vdW": 0.99, "RPBE": 1.36, "range": "0.40 eV, 37% of their mean size (0.06 eV without RPBE)"}, "top_above_the_free_molecule_eV": {"rev-vdW-DF2": 0.76, "r²SCAN+rVV10": 0.75, "optB88-vdW": 0.72, "RPBE": 1.46, "range": "0.74 eV, 80% of their mean size (0.04 eV without RPBE)", "signs": "agree"}, "reaction_energy_eV": {"rev-vdW-DF2": -0.53, "r²SCAN+rVV10": -0.54, "optB88-vdW": -0.49, "RPBE": -0.23, "range": "0.31 eV, 69% of their mean size (0.05 eV without RPBE)", "signs": "agree"}, "rates": {"about": "By transition-state theory, at kT/h over the highest in free energy of the top and the two sides, with no tunnelling, diffusion or count of equivalent paths. Where two fragments meet, a constant is per site, and is to be multiplied by both coverages. The adsorbate's atoms vibrate harmonically on a rigid slab, with imaginary modes and those under 50 cm⁻¹ raised to that, which understates the entropy of what is loosely bound.", "°C": [200, 300, 400], "forward": {"rev-vdW-DF2_zero_point_change_to_the_top_eV": -0.05, "rev-vdW-DF2_prefactor_over_the_top_at_300_°C_per_s": "2.1e+11", "log10_rate_constant_per_s": {"rev-vdW-DF2": [1.6, 3.3, 4.5], "r²SCAN+rVV10": [1.0, 2.8, 4.1], "optB88-vdW": [1.3, 3.1, 4.3], "RPBE": [-2.7, -0.2, 1.5], "range": [4.3, 3.5, 3.0], "range_without_RPBE": [0.6, 0.5, 0.4]}}, "backward": {"rev-vdW-DF2_zero_point_change_to_the_top_eV": 0.01, "rev-vdW-DF2_prefactor_over_the_top_at_300_°C_per_s": "7.1e+12", "log10_rate_constant_per_s": {"rev-vdW-DF2": [-3.1, -0.3, 1.6], "r²SCAN+rVV10": [-3.8, -0.9, 1.2], "optB88-vdW": [-3.0, -0.2, 1.7], "RPBE": [-4.2, -1.2, 0.9], "range": [1.2, 1.0, 0.8], "range_without_RPBE": [0.8, 0.7, 0.5]}}, "from_the_gas": {"about": "Of an ideal gas that is trapped at every collision, and then either leaves or takes this step, on 15 sites a nm².", "collisions_per_site_and_s_at_10_Pa": [8700.0, 7900.0, 7300.0], "log10_chance_per_collision": {"rev-vdW-DF2": [-11.9, -10.4, -9.2], "r²SCAN+rVV10": [-11.8, -10.3, -9.2], "optB88-vdW": [-11.5, -10.0, -8.9], "RPBE": [-19.4, -16.5, -14.5], "range": [7.9, 6.5, 5.6], "range_without_RPBE": [0.4, 0.4, 0.3]}}}, "in_rev-vdW-DF2": {"apart": {"SiHF3*": "no bond to the slab", "F*": "F to 1 Si", "SiHF2*": "Si to 2 Ru; H to 1 Ru"}, "along_the_path": {"before": {"eV_against_the_top_on_the_structures_mesh": -0.01, "parting_Si2–F5_Å": 1.86, "bonded": "Si to 1 Ru; F to 1 Ru"}, "top": {"eV_against_the_top_on_the_structures_mesh": 0.0, "parting_Si2–F5_Å": 2.12, "bonded": "Si to 1 Ru; F to 1 Ru"}, "after": {"eV_against_the_top_on_the_structures_mesh": -0.1, "parting_Si2–F5_Å": 3.0, "bonded": "Si to 1 Ru; F to 1 Ru"}}, "at_the_top": {"bonds_to_the_slab_Å": {"Si2–Ru(s)": [2.51], "F5–Ru(s)": [2.08]}, "own_bonds_Å": {"F1–Si2": 1.62, "Si2–H3": 1.49, "Si2–F4": 1.65, "Si2–F5": 2.12}, "bader_charge_e": -0.54, "bader_charges_e": {"F1": -0.85, "Si2": 2.52, "H3": -0.62, "F4": -0.87, "F5": -0.72}, "work_function_eV": {"clean": 5.14, "with_it": 6.07}, "d_band_centre_of_the_bonded_atoms_when_clean_eV": -1.33, "largest_move_of_a_slab_atom_Å": 0.08, "wavenumbers_cm-1": "95i 36 69 84 120 155 233 308 332 401 696 712 807 933 2157", "structure_Å": "F1 0.00 0.00 3.00; Si2 -0.97 1.14 2.39; H3 -2.17 1.46 3.21; F4 -0.05 2.46 2.77; F5 -2.22 -0.52 1.97; Ru(s) -0.79 1.51 -0.09; Ru(s) -2.46 -0.84 -0.07"}}, "notes": ["SiHF3* is taken as it lands from the gas, with no full bond from its Si to the slab. A form with one may be much lower, and may be the one in which it lands on another face.", "In RPBE the reactant lies above the free molecule at this structure, so that method's rates here mean little."], "doubts": ["Some of these results are doubtful; see the notes after them."], "notes_on_the_results": {"doubts": ["SiHF3* has a pose 0.67 eV lower in rev-vdW-DF2 that counts as broken, though its Si–H distance is only 1.97 Å, so its energy depends on where a bond is taken to end.", "On PET-MAD the molecule broke as it landed in 56 of 112 tries, so it probably also has a faster way to split than this one."]}, "run_times": ["a search for a fragment's poses with the learned potential PET-MAD (69 atoms): 510 s on 16 vCPUs (Intel Xeon).", "a search for a step's saddles with the learned potential PET-MAD (69 atoms): 1,207 s on 16 vCPUs (AMD EPYC).", "rev-vdW-DF2 search for a saddle and its ends in our DFT code, with the learned potential PET-MAD choosing the steps, 2 runs (69 atoms): 198 to 1,347 s each on 16 vCPUs (AMD EPYC, Intel Xeon).", "rev-vdW-DF2 relaxation of a slab in our DFT code (64 atoms): 22 s on 16 vCPUs (AMD EPYC).", "rev-vdW-DF2 single point on a slab in our DFT code, with a search for lower electronic states, 3 runs (64 to 69 atoms): 13 to 593 s each on 16 vCPUs (AMD EPYC, Intel Xeon).", "r²SCAN+rVV10 single point on a slab in our DFT code, with a search for lower electronic states, 2 runs (64 to 69 atoms): 79 to 190 s each on 16 vCPUs (AMD EPYC).", "optB88-vdW single point on a slab in our DFT code, with a search for lower electronic states, 2 runs (64 to 69 atoms): 22 to 72 s each on 16 vCPUs (AMD EPYC).", "RPBE single point on a slab in our DFT code, with a search for lower electronic states, 2 runs (64 to 69 atoms): 19 to 30 s each on 16 vCPUs (AMD EPYC).", "searches for saddles and their ends with a learned potential, and not DFT (69 atoms): 35 s on one shared H100.", "rev-vdW-DF2 force constants of an adsorbate by finite differences in our DFT code (69 atoms): 287 s on 16 vCPUs (AMD EPYC)."]}